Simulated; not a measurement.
{"formula": "HgZnS2", "space_group": "Pmn2_1", "property": "point defect", "of": {"defect": "F on S's site", "site": ["S", "2a", 0, 0.1066, 0.6062]}, "method": {"name": "HSE06 supercell at one k-point, with the atoms held where r²SCAN left them after a search in PBEsol, and corrected for its size", "program": "VASP 6.6.1, with our DFT code for the band gap and the permittivities, and pydefect 0.10.1 for the correction"}, "notes": ["VASP then ran HSE06 on three of the defect's structures and on the perfect cell, with the atoms held. Those are the states that were stable in r²SCAN or might become so, and the hybrid hasn't tested any other charge. The valence-band top is the perfect cell's highest level, moved by r²SCAN's step from its k-point to the true top, and the gap of 1.5 eV is HSE06's by our DFT code. These values leave out spin–orbit coupling, which hardly changes the ground state's gap.", "Only the nearest neighbours are listed, so longer bonds may be left out."], "caution": "The crystal's structure or ground state is in some doubt; see the notes after the results.", "values": {"host_band_gap_eV": 1.49, "stable_charges": [1, -1], "transition_levels": [{"charges": "+1/-1", "above_valence_band_eV": 1.38, "below_conduction_band_eV": 0.12}]}, "structure": {"cell": {"a": 3.957, "b": 7.012, "c": 6.495}, "sites": [["Hg", "2a", 0, 0.1002, 0], ["Zn", "2a", 0, 0.4212, 0.4962], ["S", "2a", 0, 0.1066, 0.6062], ["S", "2a", 0, 0.4409, 0.1331]], "relaxed_in": "r²SCAN", "starting_structure": "a calculated one from the Alexandria database"}, "ground_state": {"method": "r²SCAN", "program": "our DFT code", "energy_above_hull_meV_per_atom": 39, "magnetic_order": "none"}, "notes_on_the_results": {"notes": ["Charges from +1 to −1 were calculated, in a supercell of 48 atoms whose images lie 9.6 Å apart. There, at one mean-value k-point, away from Γ, VASP relaxed 13 defect structures with PBEsol, and then, with r²SCAN, the best at each charge that the defect held. A relaxation stops, often at its first step in the second functional, once it is predicted to gain under 4 meV more in the first or 8 meV in the second, and that gain is counted. One that runs out of steps may have up to 50 meV left. The size correction (after Kumagai and Oba) uses a static permittivity of 12.1 to 14.9 by axis. Of two sites it is on the one that is lowest at a charge of +1, by 0.34 eV in PBEsol. Its other charges were started only there, and on another site its levels may differ.", "As the Fermi level rises through the gap, the defect's charge goes from +1 to −1. (+1/−1) lies 1.38 eV above the valence-band top and 0.12 eV below the conduction-band bottom. It takes more than one electron at once (negative U), and there the charge 0 lies 0.11 eV higher by a hydrogen-like estimate.", "Counting from the valence-band top, the study from r²SCAN's energies, in the same gap, has (+1/−1) at 1.16 eV.", "At a charge of +1, it has 1 Zn at 1.94 Å, where S had 1 Zn at 2.32 Å and 3 Hg at 2.55 Å (of which 3 Hg are now 2.76 to 2.94 Å away). At a charge of −1, it has 1 Zn at 1.90 Å and 2 Hg at 2.57 to 2.64 Å, where S had 1 Zn at 2.32 Å and 3 Hg at 2.55 Å (of which 1 Hg is now 2.87 Å away), and lies 1.0 Å off the site, and one Hg atom has moved 1.4 Å off its site.", "The remaining notes are on the crystal's structure and ground state.", "Another structure of this formula, one built by analogy in space group P-4m2, lies 5 meV per atom below the crystal.", "Without spin–orbit coupling, a narrow gap in r²SCAN of a compound of Sb, Te, Hg or Tl can be too wide as well as too narrow."], "on_the_method": {"known_error": "Twenty donors' levels were 0.13 eV from measured ones on average, but the eight deeper than 0.1 eV were 0.3 off and the worst 1.2."}}, "run_times": {"this_property": ["Our DFT code, r²SCAN single point (8 atoms, 54 k-points): 9 s on 4 vCPUs (Intel Xeon).", "Our DFT code, HSE06 single point (8 atoms, 108 k-points): 96 s on 16 vCPUs (Intel Xeon).", "Our DFT code, r²SCAN single point with band energies (8 atoms, 108 k-points, bands at 4 k-points): 12 s on 4 vCPUs (Intel Xeon).", "Our DFT code, r²SCAN DFPT Γ-point phonons, permittivity and Born charges with their ground state (8 atoms, 128 k-points, further k-points of its own for the field's response): 47 s on 16 vCPUs (Intel Xeon).", "pydefect, finite-size charge corrections, 14 runs: 2 to 4 s each on 4 vCPUs, summing to 32 s.", "Its runs, timed or not, include those on the perfect crystal, and the semilocal search for the defect's structures."]}}